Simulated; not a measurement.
{"series": "Reduction of M(V) with 2 × chloride, at a net charge of −1, to M(IV), with no proton", "what_changes": "the element M", "about": "These values are gathered from the members' own records, and the series may have further members that aren't given here. A pair of members is compared in the methods that have both. The methods disagree on it if two put it in opposite orders, each by more than any stated margin, and it's otherwise too close to tell if one is within that margin. Signs are counted likewise. A percentage is null where the mean size is within the margin. Agreement between methods doesn't show that they're right.", "quantities": [{"quantity": "standard potential against the hydrogen electrode, in V, with 12 outer waters", "methods_and_checks": ["Single points in def2-TZVPD and SMD water, with any CCSD(T) in a local approximation (DLPNO) and near its basis limit, on B3LYP-D4's structures and vibrations of the lowest forms that a learned potential proposed, at 25 °C. Any CCSD(T) has ωB97M-V's outer waters. All methods share their arrangements, which scatter by about 6 kJ/mol a solute, so small differences between members may be chance. Against 76 potentials that were measured, or follow from measured constants, ωB97M-V's values with 12 outer waters were 0.20 V off on average (34% of their mean size), with a mean error of +0.12. The other methods' average misses were: PBE0-D3(BJ) 0.19, r²SCAN-D4 0.31, CCSD(T) 0.08 (on 12). Between like-charged cases that differ only in the ion or the ligand, the 104 changes were off by 35% of their measured mean size, and 96% of the 83 of 0.2 V or more had the right sign. Within one oxidation state, the 46 changes were off by 14% of their measured mean size, and 100% of the 35 of 0.2 V or more had the right sign. The check of ωB97M-V, whose marks were 0.3 V, 50% and 85%, was passed."], "members": [{"member": "V", "note": "[VO₂Cl₂]⁻ + H₂O + e⁻ ⇌ [VOCl₂(OH)₂]²⁻.", "ωB97M-V": 0.78, "PBE0-D3(BJ)": 0.56, "r²SCAN-D4": 0.13}, {"member": "Mo", "note": "[MoOCl₂(OH)₂(H₂O)]⁻ + e⁻ ⇌ [MoCl₂(OH)₄]²⁻.", "ωB97M-V": -0.37, "PBE0-D3(BJ)": -0.42, "r²SCAN-D4": -0.62}, {"member": "W", "note": "[WOCl₂(OH)₂(H₂O)]⁻ + e⁻ ⇌ [WCl₂(OH)₄]²⁻.", "ωB97M-V": -0.77, "PBE0-D3(BJ)": -0.84, "r²SCAN-D4": -1.03}], "agreement": {"margin": 0.05, "all methods": {"on_each_member's_sign": {"agree": 3, "disagree": 0}, "on_each_pair's_order": {"agree": 3, "disagree": 0}}, "PBE0-D3(BJ) against ωB97M-V": {"on_each_member's_sign": {"agree": 3, "disagree": 0}, "on_each_pair's_order": {"agree": 3, "disagree": 0}, "mean_difference": -0.113, "mean_absolute_difference_as_percent_of_the_mean_size": 17.7, "mean_absolute_difference_in_changes_between_members_as_percent_of_their_mean_size": 11.0}, "r²SCAN-D4 against ωB97M-V": {"on_each_member's_sign": {"agree": 3, "disagree": 0}, "on_each_pair's_order": {"agree": 3, "disagree": 0}, "mean_difference": -0.387, "mean_absolute_difference_as_percent_of_the_mean_size": 60.4, "mean_absolute_difference_in_changes_between_members_as_percent_of_their_mean_size": 25.8}}}, {"quantity": "standard potential against the hydrogen electrode, in V, with no outer waters", "methods_and_checks": ["Single points in def2-TZVPD and SMD water, with any CCSD(T) in a local approximation (DLPNO) and near its basis limit, on B3LYP-D4's structures and vibrations of the lowest forms that a learned potential proposed, at 25 °C. Each species' form was chosen by ωB97M-V, allowing for outer waters, and so needn't be its lowest without them, or in another method. Against 76 potentials that were measured, or follow from measured constants, ωB97M-V's values with no outer waters were 0.47 V off on average (83% of their mean size), with a mean error of +0.43. The other methods' average misses were: PBE0-D3(BJ) 0.36, r²SCAN-D4 0.27, LC-ωPBE-D3(BJ) 0.44, CCSD(T) 0.29 (on 12). Between like-charged cases that differ only in the ion or the ligand, the 104 changes were off by 29% of their measured mean size, and 99% of the 83 of 0.2 V or more had the right sign. Within one oxidation state, the 46 changes were off by 18% of their measured mean size, and 100% of the 35 of 0.2 V or more had the right sign. The check of ωB97M-V, whose marks were 0.3 V, 50% and 85%, was missed."], "members": [{"member": "V", "note": "[VO₂Cl₂]⁻ + H₂O + e⁻ ⇌ [VOCl₂(OH)₂]²⁻.", "ωB97M-V": 0.36, "PBE0-D3(BJ)": 0.0, "r²SCAN-D4": -0.4, "LC-ωPBE-D3(BJ)": 0.14}, {"member": "Mo", "note": "[MoOCl₂(OH)₂(H₂O)]⁻ + e⁻ ⇌ [MoCl₂(OH)₄]²⁻.", "ωB97M-V": -0.66, "PBE0-D3(BJ)": -0.94, "r²SCAN-D4": -1.12, "LC-ωPBE-D3(BJ)": -0.77}, {"member": "W", "note": "[WOCl₂(OH)₂(H₂O)]⁻ + e⁻ ⇌ [WCl₂(OH)₄]²⁻.", "ωB97M-V": -1.1, "PBE0-D3(BJ)": -1.36, "r²SCAN-D4": -1.51, "LC-ωPBE-D3(BJ)": -1.21}], "agreement": {"margin": 0.05, "all methods": {"on_each_member's_sign": {"agree": 2, "disagree": 1}, "on_each_pair's_order": {"agree": 3, "disagree": 0}}, "PBE0-D3(BJ) against ωB97M-V": {"on_each_member's_sign": {"agree": 2, "disagree": 0, "too_close_to_tell": 1}, "on_each_pair's_order": {"agree": 3, "disagree": 0}, "mean_difference": -0.3, "mean_absolute_difference_as_percent_of_the_mean_size": 42.5, "mean_absolute_difference_in_changes_between_members_as_percent_of_their_mean_size": 6.8}, "r²SCAN-D4 against ωB97M-V": {"on_each_member's_sign": {"agree": 2, "disagree": 1}, "on_each_pair's_order": {"agree": 3, "disagree": 0}, "mean_difference": -0.543, "mean_absolute_difference_as_percent_of_the_mean_size": 76.9, "mean_absolute_difference_in_changes_between_members_as_percent_of_their_mean_size": 24.0}, "LC-ωPBE-D3(BJ) against ωB97M-V": {"on_each_member's_sign": {"agree": 3, "disagree": 0}, "on_each_pair's_order": {"agree": 3, "disagree": 0}, "mean_difference": -0.147, "mean_absolute_difference_as_percent_of_the_mean_size": 20.8, "mean_absolute_difference_in_changes_between_members_as_percent_of_their_mean_size": 7.5}}}]}